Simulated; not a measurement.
{"fragment": "CH2CHO", "formula": "C2H3O", "face": "W(110)", "about": "Part of a network of reactions for the thermal atomic layer deposition of W on itself. The slab was cut from the crystal at rev-vdW-DF2's lattice (a = 3.172 Å), and is 6.7 Å thick, with its lowest 50% of atoms held. In rev-vdW-DF2's tests of this slab with Cl, CO and an adatom, a finer k-mesh than the energies' moved an energy of adsorption by up to 0.04 eV (2.1%), a wider cell (where the site was the same) by 0.010 eV (0.5%), and more held layers by 0.02 eV (0.8%), where the percentages are of those energies' mean size.", "method": "Plane-wave PAW DFT. rev-vdW-DF2 made the structures and vibrations, from starts that learned potentials proposed, and r²SCAN+rVV10, optB88-vdW and RPBE are single points on those structures. optB88-vdW is close kin to rev-vdW-DF2, so their agreement shows little, and RPBE has no dispersion, so it binds large fragments too weakly. A star marks what is adsorbed. Each fragment is alone in its cell on a clean face, where a film that grows is crowded and rough. Energies are electronic, with no zero-point energy unless they say so. The slab is W64, with its lowest 32 atoms held, in a cell of 1.14 nm² by 22.5 Å, with a dipole correction. Its k-mesh is 3×3 for structures and 3×3 for energies, which are extrapolated from a Gaussian smearing of 0.2 eV. Each energy had a search for lower electronic states. rev-vdW-DF2's also tested for a magnet, and the other methods have spin only where it found one. Free molecules and solids were relaxed in rev-vdW-DF2 too, in cells and meshes of their own, and each method has one cutoff for them and the slab. Atoms count as bonded within 1.22 times the sum of their covalent radii plus 0.1 Å, and hollows of different stacking aren't told apart. Wavenumbers are with the slab held still, so by the reduced mass the stretch of a bond to one of its atoms is too low, by up to about half where that atom is much the lighter.", "search": "The learned potential PET-MAD relaxed 112 starts, which were made by docking it at random sites. It then tried 64 changes to the lowest. Another learned potential relaxed 144 more starts. DFT relaxed 5 of the proposed structures.", "known_errors": ["Against 9 binding energies of H, O and small molecules on Ru, Rh and Ir, derived from measurements, the mean absolute error was 0.33 eV (29% of the mean size) in rev-vdW-DF2, 0.49 (43%) in r²SCAN+rVV10, 0.33 (29%) in optB88-vdW and 0.29 (25%) in RPBE. In rev-vdW-DF2, all of them were too strong. RPBE's error is mostly that of NH₃ and two alkanes, which it binds too weakly or not at all. In rev-vdW-DF2, 7 differences between them of over 0.2 eV (0.61 on average) were 25% off, and 100% had the right sign. So rev-vdW-DF2 missed our pass mark (0.2 eV and 25%, with differences under 50% off and 85% right in sign). Trends between faces are barely tested. No measured case had a halogen, a precursor or a large ligand, or was on Mo or a compound.", "A random 75 early fragments were searched again, about three times as hard and from another seed. In rev-vdW-DF2 that found a state over 0.1 eV lower (3% of a mean formation energy) in 6 of them, by at most 0.8 eV. The larger ones among them had had about 50 to 65 starts on PET-MAD, where later ones have 112."], "formation_energy_eV": {"reaction": "2 CH4(g) + H2O(g) → CH2CHO* + 3.5 H2(g)", "rev-vdW-DF2": 0.56, "r²SCAN+rVV10": 0.57, "optB88-vdW": 0.59, "RPBE": 1.75, "range": "1.19 eV, 137% of their mean size (0.03 eV without RPBE)", "signs": "agree"}, "in_rev-vdW-DF2": {"bonded": "C to 2 W; H to 1 W; C to 1 W; O to 2 W", "bonds_to_the_slab_Å": {"C1–W(s)": [2.3, 2.41], "H2–W(s)": [2.16], "C4–W(s)": [2.31], "O6–W(s)": [2.13, 2.18]}, "own_bonds_Å": {"C1–H2": 1.14, "C1–H3": 1.09, "C1–C4": 1.45, "C4–H5": 1.09, "C4–O6": 1.41}, "bader_charge_e": -1.1, "bader_charges_e": {"C1": -0.38, "H2": 0.01, "H3": 0.05, "C4": 0.26, "H5": 0.06, "O6": -1.1}, "work_function_eV": {"clean": 5.02, "with_it": 4.63}, "d_band_centre_of_the_bonded_atoms_when_clean_eV": 0.0, "largest_move_of_a_slab_atom_Å": 0.09, "wavenumbers_cm-1": "126 209 247 331 390 459 519 649 774 904 997 1065 1108 1290 1316 2535 3022 3047", "poses_and_their_eV_above_it_on_the_structures_mesh": [["C to 2 W; H to 1 W; C to 1 W; O to 2 W", 0.0], ["C to 2 W; C to 1 W; O to 2 W", 0.17], ["C to 3 W; H to 1 W; C to 2 W; O to 1 W", 0.22], ["C to 3 W; H to 1 W; C to 1 W; O to 2 W", 0.29]], "structure_Å": "C1 0.00 0.00 1.94; H2 -0.07 -1.13 2.10; H3 0.78 0.41 2.59; C4 -1.28 0.67 2.03; H5 -1.47 1.40 2.82; O6 -2.43 -0.06 1.69; W(s) 0.61 -1.38 0.07; W(s) -0.29 1.23 0.02; W(s) -2.20 -1.45 0.03; W(s) -3.11 1.16 0.08"}, "run_times": ["a search for a fragment's poses with the learned potential PET-MAD (70 atoms): 194 s on 16 vCPUs (Intel Xeon).", "relaxations with a learned potential, and not DFT (70 atoms): 14 s on one shared H100.", "rev-vdW-DF2 relaxation of a slab, 6 runs (64 to 70 atoms): 78 to 754 s each on 16 vCPUs (AMD EPYC, Intel Xeon).", "rev-vdW-DF2 single point on a slab, with a search for lower electronic states, 3 runs (64 to 70 atoms): 35 to 734 s each on 16 vCPUs (AMD EPYC, Intel Xeon).", "r²SCAN+rVV10 single point on a slab, with a search for lower electronic states, 2 runs (64 to 70 atoms): 188 to 196 s each on 16 vCPUs (AMD EPYC, Intel Xeon).", "optB88-vdW single point on a slab, with a search for lower electronic states, 2 runs (64 to 70 atoms): 75 to 86 s each on 16 vCPUs (AMD EPYC, Intel Xeon).", "RPBE single point on a slab, with a search for lower electronic states, 2 runs (64 to 70 atoms): 36 to 72 s each on 16 vCPUs (AMD EPYC).", "rev-vdW-DF2 force constants of an adsorbate by finite differences in the DFT code (70 atoms): 3,193 s on 16 vCPUs (Intel Xeon)."]}